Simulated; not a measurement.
{"property": "formation energy and charge levels of a defect in a 2D semiconductor or insulator", "host": "monolayer WSSe (Janus 2H)", "formula": "WSSe", "defect": "Cl on a site of Se", "symbol": "Cl_Se", "series": ["Atoms on a site of Se, in monolayer WSSe, with what is put in changing", "Monolayers with Cl on the site of an anion, with the host changing"], "method": "Plane-wave PAW DFT in our DFT code, on a free-standing monolayer that repeats only in its plane, with no symmetry and no vibrations. r²SCAN+rVV10 made 56 rough relaxations in a cell of 48 sites at one k-point, from different sites, remade bonds, random moves and net spins, and from the lowest neutral shapes among 120 relaxations in the learned potential PET-MAD and in another. r²SCAN+rVV10 relaxed the lowest few at each charge in the main cell of 108 sites at Γ, and HSE06, which has no dispersion here, relaxed the lowest few of those, and each charge's shape at the next. r²SCAN+rVV10 also tried HSE06's lowest. rev-vdW-DF2 relaxed only r²SCAN+rVV10's lowest, or failing that HSE06's. Each of these three functionals has its own lattice, which is held. Forces were brought under 0.025 eV/Å. The charges from −2 to +2 were tried. The screened hybrid is a single point on HSE06's structure. It is r²SCAN with a share of exact exchange that follows the sheet's calculated screening, from 7% at short range to 100% at long range. Spin–orbit coupling is only in the values that name it, which are single points with any moment along the normal. Each listed charge's lowest state in the main cell was tested by our DFT code's search for lower electronic states. A charged cell is corrected to a lone defect by our own form of the dielectric-slab correction (after Komsa and others, Phys. Rev. X 4, 031044), with r²SCAN+rVV10's static polarisabilities and the far atoms' potentials.", "lab_check_and_known_error": "This kind missed its lab check for levels, sites and ionisation energies, and passed it for the type of doping. The levels were measured by tunnelling in Mo and W dichalcogenides on substrates, while these sheets are free, and are themselves uncertain by 0.1 to 0.35 eV. With spin–orbit shifts added, HSE06's one-electron levels missed 21 measured depths by 0.30 eV on average (14% of the gap, against a mark of 10%), mostly by being shallower, and ordered 87% of clearly different pairs rightly. Its charge transition levels missed 12 by 0.29 eV (15%), the screened hybrid's by 0.27 (14%), and both ordered only 55% rightly. HSE06 had the measured type of doping in 24 of 26 cases, and the site, shape or spin in 10 of 14, some of them measured on thicker crystals, and two hosts' ionisation energies missed by 3% on average. Before doubtful measurements were set aside those were 25 of 29, 10 of 15 and, for three hosts, 6%. No formation energy was checked against a measurement. In r²SCAN+rVV10, and mostly in Mo and W dichalcogenides, a cell about twice as large moved formation energies and levels by 0.02 eV on average (under 1% of the mean energy or gap), though a shallow carrier's can move by 0.2. In that functional VASP repeated 49 formation energies to 0.02 eV on average (0.7% of their mean size), and 99 levels to under 0.01 eV (0.3% of the gap). In 59 cases from across this kind, a search with three times the starts found an HSE06 state that was over 0.1 eV lower (4% of a typical gap) at 10 of 195 charges, by up to 0.85 eV, though at none in a Mo or W dichalcogenide.", "definitions": "A defect counts as named while its guests stay near their sites and no other atom leaves its own by most of a bond. Other defects of the same atoms, such as swaps, weren't searched in full. Charge transition levels are thermodynamic, between the lowest shapes and spins found at each charge, and include the weakly screened energy of charging a sheet in vacuum. Of the band gaps, only the screened hybrid's and G₀W₀'s have that energy too, so a level just beyond another method's edge (a negative depth) can be inside a free sheet's gap. The screened hybrid's depths can be a few tenths of an eV too large, as its gap is mostly wider than G₀W₀'s and lacks spin–orbit coupling. A substrate or a dielectric would narrow the gap, and make donors and acceptors shallower. A carrier spreads over the cell if its mean weight on the outer half of the atoms is over 60% of that on all. A charge that is only such a carrier isn't counted, and a method that doesn't hold a charge has no value for its levels. A defect that is positive at mid-gap acts as a donor, and one that is negative as an acceptor, while a neutral one may still be a deep trap. There two charges are given where a level lies within 0.1 eV, and a neutral defect's spread carrier counts as given up. The screening length is 2π times the in-plane polarisability. One-electron levels are Kohn–Sham eigenvalues above that method's valence band, aligned by the far atoms with no charge correction. They're among the ten bands on either side of the last filled one, less those that spread over the cell. Without spin or spin–orbit coupling each holds two electrons. HSE06's solid reservoirs have r²SCAN+rVV10's cells, which are scaled to its own minimum unless they hold layers, chains or molecules. In a limit that is rich in one of the host's elements, the monolayer sets the other's, and no further compound is considered. A method in which the monolayer is unstable against its elements has no such limits. Heights count from the bent sheet, and nearest atoms are in Å from the defect's middle, with z along the normal. Moments are Hirshfeld's. A small v is a vacancy.", "notes": ["At the charge +2, r²SCAN+rVV10 didn't hold a further hole at the defect.", "At the charge -2 an atom drifted away from the sheet in at least one method, so the levels and the stable charges leave it out.", "In HSE06 the charge -1 is stable over less than 0.15 eV, which is within the method's error."], "host_values": {"vacuum": "Energies count from the mean of the two faces' vacuum levels. In HSE06 that of the S face, at positive z, lies 0.74 eV above the Se face's.", "lattice_constants_Å": {"HSE06": [3.222], "r²SCAN+rVV10": [3.234], "rev-vdW-DF2": [3.238]}, "bonds_in_HSE06_Å": {"W–S": [2.41], "W–Se": [2.52]}, "band_gap_eV": {"HSE06": 2.24, "screened hybrid": 2.76, "r²SCAN+rVV10": 1.85, "rev-vdW-DF2": 1.74, "r²SCAN+rVV10 with spin–orbit coupling": 1.58, "G₀W₀ from r²SCAN, on HSE06's structure": 2.54}, "valence_band_from_the_vacuum_eV": {"HSE06": -5.82, "screened hybrid": -6.12, "r²SCAN+rVV10": -5.67, "rev-vdW-DF2": -5.64, "r²SCAN+rVV10 with spin–orbit coupling": -5.43}, "static_screening_length_in_r²SCAN+rVV10_Å": 41.2, "formation_energy_eV_per_formula_unit": {"HSE06": -2.31, "r²SCAN+rVV10": -2.05, "rev-vdW-DF2": -1.95}}, "formation_energy_when_neutral_eV": {"from Cl₂ gas and solid Se (P3_121)": {"HSE06": 1.44, "r²SCAN+rVV10": 1.04, "rev-vdW-DF2": 1.05}}, "charge_with_the_Fermi_level_at_mid_gap": {"HSE06": "+1", "screened hybrid": "+1", "r²SCAN+rVV10": "+1", "rev-vdW-DF2": "+1"}, "charges_stable_within_the_gap": {"HSE06": [1, 0, -1], "screened hybrid": [1, 0, -1]}, "charge_transition_levels": [{"transition": "(+1/0)", "from_the_vacuum_eV": {"HSE06": -4.42, "screened hybrid": -4.46, "r²SCAN+rVV10": -4.47, "rev-vdW-DF2": -4.52, "r²SCAN+rVV10 with spin–orbit coupling": -4.48}, "above_the_valence_band_eV": {"HSE06": 1.39, "screened hybrid": 1.66, "r²SCAN+rVV10": 1.2, "rev-vdW-DF2": 1.12, "r²SCAN+rVV10 with spin–orbit coupling": 0.95}, "below_the_conduction_band_eV": {"HSE06": 0.85, "screened hybrid": 1.11, "r²SCAN+rVV10": 0.65, "rev-vdW-DF2": 0.62, "r²SCAN+rVV10 with spin–orbit coupling": 0.63}}, {"transition": "(0/-1)", "from_the_vacuum_eV": {"HSE06": -3.58, "screened hybrid": -3.64, "r²SCAN+rVV10": -3.7, "rev-vdW-DF2": -3.94, "r²SCAN+rVV10 with spin–orbit coupling": -3.71}, "above_the_valence_band_eV": {"HSE06": 2.24, "screened hybrid": 2.48, "r²SCAN+rVV10": 1.97, "rev-vdW-DF2": 1.7, "r²SCAN+rVV10 with spin–orbit coupling": 1.71}, "below_the_conduction_band_eV": {"HSE06": 0.0, "screened hybrid": 0.29, "r²SCAN+rVV10": -0.12, "rev-vdW-DF2": 0.04, "r²SCAN+rVV10 with spin–orbit coupling": -0.14}}], "agreement_of_the_methods": "HSE06, r²SCAN+rVV10 and rev-vdW-DF2 agree on the sign of the formation energy from the elements, and span 0.40 eV, or 28% of the largest. HSE06, screened hybrid, r²SCAN+rVV10 and rev-vdW-DF2 agree on its charge at mid-gap. From the vacuum, the 4 functionals' (+1/0) levels span 0.10 eV, or 4% of HSE06's gap. From the vacuum, the 4 functionals' (0/-1) levels span 0.36 eV, or 16% of HSE06's gap.", "states": [{"charge": 1, "method": "HSE06", "net_spin_μB": 0, "structure": "One Cl lies 0.12 Å inwards from a site of Se, with 3 W at 2.44 Å.", "Bader_charges_e": ["Cl -0.57"], "one_electron_levels_in_the_gap_eV": {"HSE06": [], "r²SCAN+rVV10 with spin–orbit coupling": ["1.36 (×2): empty", "1.45 (×2): empty"]}, "charge_correction_eV": 0.76, "nearest_atoms": ["Cl 0.00 0.00 -1.48", "W 1.62 0.93 0.10", "W 0.00 -1.87 0.10", "W -1.62 0.93 0.10", "S 0.00 0.00 1.62", "Se 1.61 -2.78 -1.60", "Se 3.22 0.00 -1.61", "Se -1.61 2.78 -1.60", "Se 1.61 2.78 -1.60", "Se -3.22 0.00 -1.60", "Se -1.61 -2.79 -1.60"]}, {"charge": 0, "method": "HSE06", "net_spin_μB": 1, "structure": "One Cl lies 0.07 Å outwards and 0.18 Å sideways from a site of Se, with 3 W at 2.47 (×2) and 2.85 Å.", "largest_moments_μB": ["W 0.66", "Cl 0.10", "W 0.06", "W 0.06"], "Bader_charges_e": ["Cl -0.59"], "one_electron_levels_in_the_gap_eV": {"HSE06": ["0.98: up, filled, 62% on W, 13% on S, 13% on Se, 12% on Cl"], "r²SCAN+rVV10 with spin–orbit coupling": ["0.95: filled"]}, "nearest_atoms": ["Cl 0.00 0.00 -1.68", "W -1.60 0.75 0.05", "W 1.60 0.75 0.05", "W 0.00 -2.12 0.23", "Se -1.62 2.62 -1.63", "Se 1.62 2.62 -1.63", "Se 1.58 -2.95 -1.56", "Se -1.58 -2.95 -1.56", "S 0.00 -0.18 1.59", "Se 3.22 -0.20 -1.62", "Se -3.22 -0.19 -1.62"]}, {"charge": -1, "method": "HSE06", "net_spin_μB": 0, "structure": "One Cl lies 0.43 Å outwards and 0.33 Å sideways from a site of Se, with 3 W at 2.57 (×2) and 3.16 Å.", "Bader_charges_e": ["Cl -0.61"], "one_electron_levels_in_the_gap_eV": {"HSE06": ["1.16: filled, 61% on W, 15% on S, 14% on Se, 10% on Cl", "2.21: empty, 66% on W, 17% on Se, 15% on S"], "r²SCAN+rVV10 with spin–orbit coupling": ["0.84 (×2): filled", "1.49 (×2): empty"]}, "charge_correction_eV": 0.78, "nearest_atoms": ["Cl 0.00 0.00 -2.04", "W -1.49 0.51 0.00", "W 1.49 0.51 0.00", "W 0.00 -2.17 0.26", "Se 1.62 2.46 -1.63", "Se -1.62 2.46 -1.63", "Se 1.54 -3.07 -1.53", "Se -1.54 -3.07 -1.53", "Se 3.19 -0.36 -1.63", "Se -3.19 -0.36 -1.63", "S 0.00 -0.31 1.70"], "next_states_found": [{"higher_by_eV": {"HSE06": 0.08}, "net_spin_μB": 0, "structure": "One Cl lies 0.67 Å outwards and 0.39 Å sideways from a site of Se, with 3 W at 2.60 and 3.15 (×2) Å."}, {"higher_by_eV": {"HSE06": 0.09}, "net_spin_μB": 2, "structure": "One Cl lies 0.37 Å outwards and 0.23 Å sideways from a site of Se, with 3 W at 2.53 and 2.96 (×2) Å."}]}], "run_times": ["r²SCAN+rVV10 single point in our DFT code (48 atoms): 16 s on 4 vCPUs (AMD EPYC).", "r²SCAN+rVV10 rough relaxations of the search, up to eight in turn, in our DFT code, 18 runs (48 atoms): 44 to 11,979 s each on 4 vCPUs (AMD EPYC, Intel Xeon).", "relaxations with a learned potential, and not DFT (48 atoms): 6 s on one shared H100.", "relaxations with the learned potential PET-MAD, and not DFT (48 atoms): 94 s on 16 vCPUs (AMD EPYC).", "r²SCAN+rVV10 single point in our DFT code, 5 runs (108 atoms): 33 to 155 s each on 16 vCPUs (AMD EPYC, Intel Xeon).", "r²SCAN+rVV10 relaxation in our DFT code, 8 runs (108 atoms): 36 to 3,680 s each on 16 vCPUs (AMD EPYC, Intel Xeon).", "HSE06 single point in our DFT code (108 atoms): 14 s on one H200.", "HSE06 relaxation in our DFT code, 9 runs (108 atoms): 11 to 36 s each on one H200.", "HSE06 search for a lower electronic state in our DFT code, 3 runs (108 atoms): 33 to 50 s each on one H200.", "r²SCAN+rVV10 search for a lower electronic state in our DFT code, 3 runs (108 atoms): 230 to 472 s each on 16 vCPUs (AMD EPYC, Intel Xeon).", "screened hybrid single point in our DFT code (108 atoms): 34 s on one H200.", "screened hybrid single point with a search for a lower electronic state in our DFT code, 2 runs (108 atoms): 32 to 41 s each on one H200.", "rev-vdW-DF2 single point in our DFT code (108 atoms): 26 s on 16 vCPUs (AMD EPYC).", "rev-vdW-DF2 relaxation with a search for a lower electronic state in our DFT code, 3 runs (108 atoms): 43 to 164 s each on 16 vCPUs (AMD EPYC, Intel Xeon).", "r²SCAN+rVV10 spin–orbit single point in our DFT code (108 atoms): 15 s on one H200.", "r²SCAN+rVV10 spin–orbit single point with a search for a lower electronic state in our DFT code, 3 runs (108 atoms): 16 to 37 s each on one H200.", "screened hybrid single point with a search for a lower electronic state in our DFT code (108 atoms): 90 s on one H100.", "HSE06 search for a lower electronic state in our DFT code (108 atoms): 57 s on one H100."]}